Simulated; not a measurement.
{"formula": "HgNpVI6", "space_group": "P312", "property": "effective masses", "method": {"name": "r²SCAN+U+rVV10 without spin–orbit coupling or phonons, as the bare bands' conductivity masses, averaged over each edge's carriers at 300 K", "program": "The DFT code and BoltzTraP2 26.3.1", "known_error": "We have no test on magnets or on bands as narrow as its electrons', whose masses depend strongly on the functional and the U, and whose real carriers often hop as small polarons."}, "notes": ["A carrier's mass is the harmonic mean over directions.", "The distance to the next band is the least at one k-point, among the states within 0.1 eV of the edge.", "A density-of-states mass is that of one band with both spins which would hold as many carriers.", "The moments are held in their order, which a real crystal may have lost at 300 K. Another order, even of nearly the same energy, can halve or double a heavy mass.", "These masses can depend strongly on the U, and with the same U two codes differed by a quarter in one of our tests. Real carriers in such a crystal may hop as small polarons, which are left out.", "In reality an actinide's 5f bands are much changed by spin–orbit coupling and by correlation, which are left out, so the figures for any edge that is made of them are only a rough guide.", "The remaining notes are on the crystal's structure and ground state.", "A partly filled 5f shell has several states in r²SCAN, and a calculation can end in one that is up to 0.1 eV per atom above the lowest, with another gap and another ranking of the magnetic orders.", "The ground state's moments on neptunium are the spins alone, without the orbital moments that spin–orbit coupling brings. The real moments on neptunium, and their order, may be quite different, or they may vanish.", "r²SCAN puts the filled 5f levels of neptunium too high and the empty ones too low, so the real gap may be much wider than r²SCAN's, as it was by 1.5 to 2 eV in our tests of three dioxides.", "The ground state leaves out spin–orbit coupling, which may narrow its gap.", "r²SCAN+U+rVV10 can choose the wrong magnetic order, or give one to a crystal that really has none."], "caution": "The crystal's structure or ground state is in some doubt; see the notes after the results.", "values": {"electron_mass_mₑ": 15, "electron_masses_by_direction_mₑ": {"in the ab plane": 12, "along c": 28}, "electron_density_of_states_mass_mₑ": 14, "effective_density_of_conduction_states_at_300_K_per_cm3": 1.3e+21, "conduction_bottom_at": "M", "distance_to_the_next_conduction_band_of_its_spin_eV": 0.0, "distance_to_the_conduction_bottom_of_the_other_spin_eV": 0.87, "hole_mass_mₑ": 0.73, "hole_masses_by_direction_mₑ": {"in the ab plane": 1.1, "along c": 0.43}, "hole_density_of_states_mass_mₑ": 0.48, "effective_density_of_valence_states_at_300_K_per_cm3": 8.3e+18, "valence_top_at": "A", "distance_to_the_next_valence_band_of_its_spin_eV": 0.98, "distance_to_the_valence_top_of_the_other_spin_eV": 0.17}, "structure": {"cell": {"a": 7.286, "c": 8.678}, "sites": [["Hg", "1a", 0, 0, 0], ["Np", "1d", "1/3", "2/3", 0.5], ["V", "1f", "2/3", "1/3", 0.5], ["I", "6l", 0.3535, 0.0153, 0.6967]], "relaxed_in": "r²SCAN+U+rVV10 (U = 1 eV on V)", "starting_structure": "a calculated one from the Alexandria database"}, "ground_state": {"method": "r²SCAN+U+rVV10", "program": "dft", "energy_above_hull_meV_per_atom": 135, "magnetic_order": "ferromagnetic"}, "notes_on_the_results": {"notes": ["The remaining notes are on the crystal's structure and ground state.", "The crystal's strongest bonds, judged by their lengths, formed layers before its relaxation, and now form a three-dimensional network."]}, "run_times": {"this_property": ["r²SCAN+U+rVV10 single point with band energies, 5 runs (9 atoms, 192 k-points, spin-polarised): from 3.4 min (bands at 67 k-points) to 6.0 min (bands at 144 k-points) on 16 vCPUs (Intel Xeon), summing to 24 min.", "BoltzTraP2, band interpolation and Boltzmann transport (9 atoms, 9 bands, 203 irreducible k-points): 4 s on 4 vCPUs (AMD EPYC).", "Together these used 6.5 vCPU-hours."]}}